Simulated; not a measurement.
{"formula": "LaPuO5", "space_group": "C2/c", "property": "electric field gradients and quadrupole couplings", "method": {"name": "r²SCAN+U (U = 1 eV on Pu)", "program": "dft", "known_error": "In our tests on 74 crystals, none a known magnet or with a U, 83 quadrupole couplings lay typically 10% from the measured ones, but small ones can be far off, and in four salts with nearly degenerate d orbitals Fe's Mössbauer splittings were mostly 1.6 to 3 times too large."}, "notes": ["The gradients are for atoms at rest. Vzz is the tensor's principal value of largest size. A coupling is the size of eQVzz/h, for the isotope's tabulated quadrupole moment Q (Stone, IAEA, INDC(NDS)-0833, 2021). A site's number counts its element's sites in the structure's order.", "Spin–orbit coupling is left out, which can move the gradients at and beside Pu. In our tests it moved some heavy elements' by next to nothing, and Bi's in Bi₂Se₃ by over half.", "The gradients are those of the magnetic state, whose order, uneven filling of the orbitals or slight distortion can give a site a gradient or an asymmetry that the structure's symmetry forbids. Where it makes a site's atoms differ, the largest is given. An NQR line leaves out the hyperfine field of that order, which would split it.", "The remaining notes are on the crystal's structure and ground state.", "With spin–orbit coupling a gap in r²SCAN+U is usually too narrow, so it needn't be nearer the real one than the gap without.", "r²SCAN+U can choose the wrong magnetic order, or give one to a crystal that really has none."], "caution": "Some of these results are doubtful; see the notes after them.", "structure": {"cell": {"a": 9.489, "b": 6.686, "c": 8.243, "beta": 115.77}, "sites": [["La", "4e", 0, 0.455, 0.25], ["Pu", "4a", 0, 0, 0], ["O", "4e", 0, 0.0939, 0.25], ["O", "8f", 0.0047, 0.294, 0.968], ["O", "8f", 0.2169, 0.0076, 0.6102]], "relaxed_in": "r²SCAN+U (U = 1 eV on Pu)", "starting_structure": "a calculated one from the Alexandria database"}, "values": {"sites": {"La": {"Vzz_1e21_V_per_m2": 5.85, "asymmetry": 0.3, "Vzz_axis": "towards a neighbouring O", "isotope": "139La", "quadrupole_coupling_size_MHz": 29.1, "highest_NQR_line_MHz": 6.19}, "Pu": {"Vzz_1e21_V_per_m2": null}, "O1": {"Vzz_1e21_V_per_m2": -4.21, "asymmetry": 0.94, "isotope": "17O", "quadrupole_coupling_size_MHz": 2.61, "highest_NQR_line_MHz": 0.697}, "O2": {"Vzz_1e21_V_per_m2": 5.12, "asymmetry": 0.82, "isotope": "17O", "quadrupole_coupling_size_MHz": 3.17, "highest_NQR_line_MHz": 0.864}, "O3": {"Vzz_1e21_V_per_m2": 6.32, "asymmetry": 0.3, "isotope": "17O", "quadrupole_coupling_size_MHz": 3.91, "highest_NQR_line_MHz": 1.15}}}, "ground_state": {"method": "r²SCAN+U", "program": "dft", "energy_above_hull_meV_per_atom": 98, "magnetic_order": "antiferromagnetic"}, "notes_on_the_results": {"notes": ["In 10²¹ V/m², Vzz comes out as −76.7 (asymmetry 0.84) at Pu. That isn't given as a value, since the f shell may be partly filled, and this calculation can't be relied on for which of its orbitals are filled.", "Where the asymmetry is near 1, Vzz's sign and axis say little.", "The remaining notes are on the crystal's structure and ground state.", "The ground state's moments on plutonium are the spins alone, without the orbital moments that spin–orbit coupling brings. The real moments on plutonium, and their order, may be quite different, or they may vanish.", "The electrons with a U may settle in several states, and this is the lowest that a search found in this cell."]}, "run_times": {"this_property": ["r²SCAN+U single point with electric field gradients (28 atoms, 96 k-points, spin-polarised): 2.5 min on 16 vCPUs (Intel Xeon)."]}}